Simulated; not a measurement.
{"subject": "Diffusion of one Al adatom on Ta(110) under 3% of biaxial tension", "series": ["Adatoms on Ta(110) under 3% of biaxial tension, in which the adatom changes", "Al adatoms on Ta(110), under strain, in which the biaxial strain changes"], "substrate": "The cell has Ta₆₄ and one adatom, in 11.75 × 11.75 Å at 109°, and is 22.5 Å high. It was cut from the bcc crystal (a = 3.294 Å in r²SCAN+rVV10), with close-packed rows along x, and its lowest 32 atoms are held. The clean slab was relaxed in each semilocal method, also from one random shake, which found nothing lower by over 0.02 eV. No other reconstruction was tried, whatever the real face does.", "method": {"r²SCAN+rVV10": "Plane-wave PAW in the DFT code, with a cutoff of 450 eV (the middle of a smooth one), 3 × 3 k-points centred on Γ, Gaussian smearing of 0.15 eV extrapolated to zero, and a dipole correction. Sites and saddles were run without spin, unless a test of each found a lower magnetic state. Each site and saddle is converged to 0.03 eV/Å on DFT's own forces, and each saddle's DFT curvature along its path is negative or nearly zero, unless a doubt says otherwise. Forces had an SCF tolerance of 1e-6 eV an atom, which is looser than the default. Each energy had the default, and the program's search for lower electronic states.", "PBEsol": "Converged in the same way at its own lattice constant (-0.4%), with a cutoff of 420 eV. Its points began at r²SCAN+rVV10's, and it had no search of its own for other sites or paths.", "RPBE": "Converged in the same way at its own lattice constant (+1.4%), with a cutoff of 420 eV. Its points began at r²SCAN+rVV10's, and it had no search of its own for other sites or paths.", "search": "The learned potential PET-MAD-S v1.6.0, corrected to this case's 12 r²SCAN+rVV10 points, proposed the structures. From 7 unlike places it found 1 site and traced 2 paths between sites, and 1 exchange with one surface atom, of which DFT followed the lowest if it came within about 0.6 eV of the hops. Every energy here is DFT's, but which sites a saddle joins, and the stability of each point in other directions, rest on that corrected potential. An exchange that DFT didn't follow can still end far below the adatom's lowest site.", "left_out": "The energies have no zero-point or thermal part, and no spin–orbit coupling. The cell is neutral, and the surface has no defects but those named."}, "known_errors": ["No measurement on a strained, capped, alloyed or partly covered metal was compared. Against 87 measured barriers on flat faces, mostly of metals, r²SCAN+rVV10's median error is 26% (0.08 eV), more often too high than too low, which misses our mark of 20%. Between cases that share an adatom or a substrate and differ by over 0.1 eV, it has the right order in 169 of 186 pairs, with a mean error of 47% of the mean difference. The measurements have errors too, and those of different laboratories sometimes differ severalfold. On the 67 that all three have, the median errors are 25% in r²SCAN+rVV10, 26% in PBEsol and 19% in RPBE.", "Against 26 measured adsorption energies of metal atoms, nearly all on metals, r²SCAN+rVV10's median error is 26% (0.53 eV; always guessing the measured median gives 15%), and it binds too strongly in 21. That misses our mark of 10%.", "A harder search from other starts, begun on another potential, was made for 24 random cases of this sort. It changed none of 31 barriers by over 0.03 eV, and 2 more had a value in only one of the searches. Rearranged structures are only met by chance, and it met one over 0.1 eV below the usual search's lowest in 1 of those cases. In one its lowest site was 1.6 eV (20%) higher.", "In 15 random cases on flat metals, two more layers with a finer k-mesh and more vacuum changed barriers by a mean of 0.01 eV (2% of their mean size) and at most 0.03 eV, and adsorption energies by a mean of 0.04 eV (1% or less of their mean size) and at most 0.14 eV. In 1 case the larger cell gave no barrier. In one more the two cells' lowest sites were unlike structures, 2.8 eV apart.", "In 11 random cases on flat metals, a wider cell changed barriers by a mean of 0.01 eV (3% of their mean size) and at most 0.07 eV, and adsorption energies by a mean of 0.04 eV (1% of their mean size) and at most 0.11 eV. In one more the two cells' lowest sites were unlike structures, 1.1 eV apart."], "meanings": "An adsorption energy is from the clean slab and the free atom, and is negative where the atom binds. A barrier for hopping is the highest saddle on the lowest route that was found from the adatom's lowest site to a copy of it, less that site's energy. A structure counts as rearranged, and not as a site, if an atom of the slab has left its place, or if the adatom lies over 2 Å below where it would touch the slab from above (by covalent radii).", "energies_eV": {"barrier for hopping, in the easiest direction": {"r²SCAN+rVV10": 0.521, "PBEsol": 0.496, "RPBE": 0.488}, "adsorption energy": {"r²SCAN+rVV10": -4.07, "PBEsol": -4.005, "RPBE": -3.383}}, "agreement_between_methods": ["The barrier for hopping spans 0.033 eV among these 3 methods, or 7% of their mean size.", "The adsorption energy spans 0.687 eV among these 3 methods, or 18% of their mean size.", "They agree on the sign of each energy that more than one of them gives."], "rates_per_second": {"about": "At 25, 100, 250 and 400 °C, for crossing one copy of that saddle from the site that its barrier counts from, by transition-state theory with no tunnelling or recrossing. Every method takes r²SCAN+rVV10's prefactors, which treat the adatom alone, on a held slab, as a quantum harmonic oscillator. The prefactors haven't been checked against measurements, and an error of 0.1 eV in a barrier changes a rate 49-fold at 25 °C and 5.6-fold at 400 °C.", "hopping, in the easiest direction": {"prefactor": "5.4e12, 5.3e12, 5.3e12, 5.2e12 (from vibrations of 4.1, 7.7 and 8.0 THz at the site, and 6.0 and 8.1 THz across the saddle)", "r²SCAN+rVV10": "8.4e3, 4.9e5, 5.0e7, 6.6e8", "PBEsol": "2.2e4, 1.1e6, 8.8e7, 1.0e9", "RPBE": "3.0e4, 1.4e6, 1.0e8, 1.2e9", "fastest_over_slowest": "3.6, 2.8, 2.1, 1.8"}}, "routes_in_r²SCAN+rVV10": {"barrier for hopping, in the easiest direction": "Routes of this height span the whole plane. On the corrected potential one of them has 1 move, of 2.9 Å, and advances by (2.9, 0.0) Å."}, "sites_and_saddles_in_r²SCAN+rVV10": {"lowest site": {"place": "a long bridge (the lattice's own site)", "nearest_neighbours_A": "2 Ta at 2.60, 2 Ta at 2.93", "height_over_the_clean_slab's_outermost_atom_A": 1.75, "most_displaced_atom_of_the_slab": "Ta, by 0.21 Å", "adatom's_Bader_charge_e": 0.13, "adatom's_Hirshfeld_moment_muB": 0.01, "cell's_moment_muB": 0.41, "change_in_the_work_function_eV": -0.16, "atoms_around_the_adatom_A": "Al 0.00 0.00 0.00; Ta 1.10 1.56 -1.76; Ta -1.10 -1.56 -1.76; Ta -1.95 1.38 -1.69; Ta 1.95 -1.38 -1.69; Ta 0.00 0.00 -3.85"}, "saddle of the hop": {"energy_over_the_lowest_site_eV": 0.521, "place": "a short bridge", "nearest_neighbours_A": "2 Ta at 2.61", "height_over_the_clean_slab's_outermost_atom_A": 1.93, "most_displaced_atom_of_the_slab": "Ta, by 0.23 Å", "adatom's_Bader_charge_e": 0.09, "adatom's_Hirshfeld_moment_muB": 0.0, "change_in_the_work_function_eV": -0.22, "adatom's_rough_share_of_the_motion_along_the_path": 0.96, "atoms_around_the_adatom_A": "Al 0.00 0.00 0.00; Ta 0.61 -1.56 -2.00; Ta -0.61 1.56 -2.00; Ta -2.34 -1.31 -1.84; Ta 2.34 1.32 -1.84; Ta -3.50 1.39 -1.90; Ta 3.50 -1.39 -1.90"}}, "clean_surface": {"work_function_eV": {"r²SCAN+rVV10": 4.86, "PBEsol": 4.77, "RPBE": 4.53}, "top_layer's_d_band_centre_from_the_Fermi_level_eV": {"r²SCAN+rVV10": {"Ta": 1.22}}}, "free_atom": {"moment_muB": {"r²SCAN+rVV10": 1.0, "PBEsol": 1.0, "RPBE": 1.0}}, "run_times": ["r²SCAN+rVV10 relaxation of a bulk metal in the DFT code (1 atoms): 12 s on 8 vCPUs (AMD EPYC).", "r²SCAN+rVV10 relaxation of a clean slab (64 atoms): 2,975 s on 16 vCPUs (AMD EPYC).", "search for sites and paths on the learned potential PET-MAD-S v1.6.0 (65 atoms): 85 s on 8 vCPUs (Intel Xeon).", "r²SCAN+rVV10 single points that steer the search in the DFT code, 2 runs (65 atoms): 16 to 30 s each on one H100.", "search for sites and paths on the learned potential PET-MAD-S v1.6.0, corrected to the DFT points so far, 3 runs (65 atoms): 92 to 235 s each on 8 vCPUs (AMD EPYC, Intel Xeon).", "r²SCAN+rVV10 points that settle a minimum, and its search for lower states, in the DFT code (65 atoms): 241 s on one H100.", "r²SCAN+rVV10 points that settle a saddle, and its search for lower states, in the DFT code (65 atoms): 115 s on one H100.", "r²SCAN+rVV10 single point of a clean slab, with the search for lower states, in the DFT code (64 atoms): 5,454 s on 16 vCPUs (Intel Xeon).", "r²SCAN+rVV10 states of a free atom in the DFT code (1 atoms): 222 s on 8 vCPUs (AMD EPYC).", "r²SCAN+rVV10 single points for the adatom's vibrations in the DFT code, 2 runs (65 atoms): 32 to 75 s each on one H100.", "PBEsol relaxation of a bulk metal in the DFT code (1 atoms): 8 s on 8 vCPUs (AMD EPYC).", "PBEsol relaxation of a clean slab, 2 runs (64 atoms): 25 to 682 s each on 16 vCPUs (AMD EPYC, Intel Xeon).", "PBEsol single point of a clean slab, with the search for lower states, in the DFT code (64 atoms): 554 s on 16 vCPUs (AMD EPYC).", "PBEsol states of a free atom in the DFT code (1 atoms): 65 s on 8 vCPUs (AMD EPYC).", "PBEsol points that settle a minimum, and its search for lower states, in the DFT code (65 atoms): 52 s on one H100.", "PBEsol points that settle a saddle, and its search for lower states, in the DFT code (65 atoms): 34 s on one H100.", "RPBE relaxation of a bulk metal in the DFT code (1 atoms): 9 s on 8 vCPUs (AMD EPYC).", "RPBE relaxation of a clean slab, 2 runs (64 atoms): 85 to 643 s each on 16 vCPUs (AMD EPYC, Intel Xeon).", "RPBE single point of a clean slab, with the search for lower states, in the DFT code (64 atoms): 611 s on 16 vCPUs (AMD EPYC).", "RPBE states of a free atom in the DFT code (1 atoms): 41 s on 8 vCPUs (AMD EPYC).", "RPBE points that settle a minimum, and its search for lower states, in the DFT code (65 atoms): 47 s on one H100.", "RPBE points that settle a saddle, and its search for lower states, in the DFT code (65 atoms): 53 s on one H100."]}